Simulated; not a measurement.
{"formula": "Sc2AgIn", "space_group": "Fm-3m", "property": "relaxed structure and formation energy", "method": {"name": "r²SCAN", "program": "dft", "known_error": "On alloys and other crystals with few anions or none in our tests, it missed measured formation enthalpies by 0.05 eV per atom and volumes by 1.5% on average. Its competing phases and elements may have used one too. Put on one zero, their energies agreed within 0.13 meV per atom in nine of ten, but about one magnetic run in fifty ended in another state."}, "notes": ["A learned potential took the relaxation's first steps, and DFT finished it. No distortion of lower symmetry was looked for, except any that an order of spins or orbitals brings, so the crystal may be unstable against one.", "The hull is built from a list of measured and predicted phases of these elements, in the same method. Most of those were relaxed by a learned potential and then loosely by DFT, which in a few left the potential's cell as it was.", "In our tests the cohesive energies of 22 transition metals missed by 0.4 eV per atom on average, and a compound carries its elements' errors in proportion.", "The states at the Fermi level are averaged over about 0.1 eV.", "The formation energy is relative to hcp Sc (ferromagnetic in r²SCAN, unlike the real metal; the moments lower that metal by about 40 meV per Sc atom), fcc Ag and tetragonal In.", "Our list of phases has no other structure of this formula, so none was compared.", "The relaxed crystal is itself among the listed phases, one from the Materials Project."], "structure": {"cell": {"a": 6.983}, "sites": [["Sc", "8c", 0.25, 0.25, 0.25], ["Ag", "4a", 0, 0, 0], ["In", "4b", 0.5, 0.5, 0.5]], "relaxed_in": "r²SCAN", "before_relaxation": {"source": "a calculated one from the Materials Project", "space_group": "Fm-3m", "cell": {"a": 6.99}, "sites": [["Sc", "8c", 0.25, 0.25, 0.25], ["Ag", "4a", 0, 0, 0], ["In", "4b", 0.5, 0.5, 0.5]]}}, "values": {"formation_energy_eV_per_atom": -0.426, "energy_above_hull_meV_per_atom": 1, "cohesive_energy_eV_per_atom": 3.76, "band_gap_eV": 0.0, "states_at_fermi_level_per_eV_per_atom": 0.61, "unenhanced_sommerfeld_coefficient_mJ_per_K2_per_mol_of_atoms": 1.43, "density_g_per_cm3": 6.1, "volume_Å3_per_atom": 21.28, "magnetic_order": "none", "dimensions_of_bonding": 3, "is_polar": false, "nearest_neighbours_Å": {"Sc–Ag": 3.02, "Sc–In": 3.02}, "neighbours": {"Sc": "4 In at 3.02 Å, 4 Ag at 3.02 Å and 6 Sc at 3.49 Å", "Ag": "8 Sc at 3.02 Å and 6 In at 3.49 Å", "In": "8 Sc at 3.02 Å and 6 Ag at 3.49 Å"}, "lowest_mixture_of_other_formulas": [{"formula": "ScAg2", "space_group": "I4/mmm", "share_of_atoms": 0.375, "formation_energy_eV_per_atom": -0.292, "structure_is_from": "the Materials Project"}, {"formula": "Sc2In", "space_group": "P6_3/mmc", "share_of_atoms": 0.375, "formation_energy_eV_per_atom": -0.477, "structure_is_from": "the Materials Project"}, {"formula": "ScIn", "space_group": "P4/mmm", "share_of_atoms": 0.25, "formation_energy_eV_per_atom": -0.556, "structure_is_from": "the Materials Project"}], "energy_above_that_mixture_meV_per_atom": 1}, "notes_on_the_results": {"notes": ["No lower state came from starting with parallel or opposed spins."]}, "run_times": {"relaxation_and_ground_state": ["The learned potential PET-MAD, first guess at the structure, which DFT may not use (4 atoms): 14 s on 4 vCPUs (Intel Xeon).", "r²SCAN single point, 12 runs: from 3 s (4 atoms, 8×8×8 k-mesh, light settings) to 17 s (8 atoms, 256 k-points, spin-polarised, light settings) on 4 vCPUs (AMD EPYC), summing to 93 s.", "r²SCAN relaxation, 2 runs (4 atoms, 4 steps): 8 s (432 k-points) and 16 s (14×14×14 k-mesh) on 4 vCPUs (AMD EPYC).", "r²SCAN single point with band energies (4 atoms, 8×8×8 k-mesh, bands at 96 k-points): 9 s on 4 vCPUs (AMD EPYC).", "Together these used 9.3 vCPU-minutes."]}}